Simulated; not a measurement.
{"fragment": "SiCl2OC(CH3)(CHC(CH3)(O))", "formula": "SiC5H7O2Cl2", "face": "NiSi(010)", "about": "Part of a network of reactions for the thermal atomic layer deposition of NiSi on itself. The slab was cut from the crystal at rev-vdW-DF2's lattice (a = 5.156, b = 3.364, c = 5.600 Å), and is 6.7 Å thick, with its lowest 40% of atoms held and Ni and Si outermost. In rev-vdW-DF2 its surface energy is 16% above that of the lowest face that was tried, (111), at chemical potentials midway between those of the film's equilibria with its two neighbouring solids. In rev-vdW-DF2's tests of this slab with Cl, CO and an adatom, a finer k-mesh than the energies' moved an energy of adsorption by up to 0.01 eV (0.9%), a wider cell (where the site was the same) by 0.05 eV (3.9%), and more held layers by 0.03 eV (2.3%), where the percentages are of those energies' mean size. Large adsorbates in the wide cell also shift the top atoms sideways, by up to 0.5 Å, which those tests don't cover. ", "method": "Plane-wave PAW DFT. rev-vdW-DF2 made the structures and vibrations, from starts that learned potentials proposed, and r²SCAN+rVV10, optB88-vdW and RPBE are single points on those structures. optB88-vdW is close kin to rev-vdW-DF2, so their agreement shows little, and RPBE has no dispersion, so it binds large fragments too weakly. A star marks what is adsorbed. Each fragment is alone in its cell on a clean face, where a film that grows is crowded and rough. Energies are electronic, with no zero-point energy unless they say so. The slab is Ni60Si60, with its lowest 48 atoms held, in a cell of 1.73 nm² by 25 Å, with a dipole correction. Its k-mesh is 2×2 shifted for structures and 3×3 shifted for energies, which are extrapolated from a Gaussian smearing of 0.2 eV. Each energy had a search for lower electronic states. rev-vdW-DF2's also tested for a magnet, and the other methods have spin only where it found one. Free molecules and solids were relaxed in rev-vdW-DF2 too, in cells and meshes of their own, and each method has one cutoff for them and the slab. Atoms count as bonded within 1.22 times the sum of their covalent radii plus 0.1 Å, and hollows of different stacking aren't told apart. Wavenumbers are with the slab held still, so by the reduced mass the stretch of a bond to one of its atoms is too low, by up to about half where that atom is much the lighter.", "search": "The learned potential PET-MAD relaxed 112 starts, which were made by docking it at random sites. It then tried 96 changes to the lowest. Another learned potential relaxed 144 more starts. DFT relaxed 4 of the proposed structures.", "known_errors": ["Against 9 binding energies of H, O and small molecules on Ru, Rh and Ir, derived from measurements, the mean absolute error was 0.33 eV (29% of the mean size) in rev-vdW-DF2, 0.49 (43%) in r²SCAN+rVV10, 0.33 (29%) in optB88-vdW and 0.29 (25%) in RPBE. In rev-vdW-DF2, all of them were too strong. RPBE's error is mostly that of NH₃ and two alkanes, which it binds too weakly or not at all. In rev-vdW-DF2, 7 differences between them of over 0.2 eV (0.61 on average) were 25% off, and 100% had the right sign. So rev-vdW-DF2 missed our pass mark (0.2 eV and 25%, with differences under 50% off and 85% right in sign). Trends between faces are barely tested. No measured case had a halogen, a precursor or a large ligand, or was on Mo or a compound.", "A random 75 early fragments were searched again, about three times as hard and from another seed. In rev-vdW-DF2 that found a state over 0.1 eV lower (3% of a mean formation energy) in 6 of them, by at most 0.8 eV. The larger ones among them had had about 50 to 65 starts on PET-MAD, where later ones have 112."], "first_starts_that_became_something_else_on_PET-MAD": {"SiClOC(CH3)(CHC(CH3)(O))* + Cl*": 9, "cyclo[C(CH3)CHC(CH3)OSiCl2O]*": 4, "cyclo[C(CH3)CHC(CH3)OSiClO]* + Cl*": 3, "SiOC(CH3)(CHC(CH3)(O))* + 2 Cl*": 1, "others": 7}, "formation_energy_eV": {"reaction": "5 CH4(g) + 2 H2O(g) + SiH4(g) + 2 HCl(g) → SiCl2OC(CH3)(CHC(CH3)(O))* + 11.5 H2(g)", "rev-vdW-DF2": 0.37, "r²SCAN+rVV10": 0.57, "optB88-vdW": 0.14, "RPBE": 3.36, "range": "3.22 eV, 290% of their mean size (0.43 eV without RPBE)", "signs": "agree"}, "in_rev-vdW-DF2": {"bonded": "C to 1 Si; O to 1 Si; C to 1 Ni; Si to 1 Si", "bonds_to_the_slab_Å": {"C5–Si(s)": [2.03], "O6–Si(s)": [1.68], "C7–Ni(s)": [2.27], "Si15–Si(s)": [2.32]}, "own_bonds_Å": {"C1–C5": 1.53, "C5–O6": 1.44, "C5–C7": 1.52, "C7–C9": 1.39, "C9–C10": 1.5, "C9–O14": 1.37, "O14–Si15": 1.66, "Si15–Cl16": 2.08, "Si15–Cl17": 2.11}, "bader_charge_e": -1.68, "bader_charges_e": {"C1": 0.03, "C5": -0.01, "O6": -1.31, "C7": -0.1, "C9": 0.49, "C10": 0.04, "O14": -1.35, "Si15": 1.86, "Cl16": -0.74, "Cl17": -0.71}, "work_function_eV": {"clean": 5.02, "with_it": 4.68}, "d_band_centre_of_the_bonded_atoms_when_clean_eV": -1.77, "largest_move_of_a_slab_atom_Å": 0.42, "poses_and_their_eV_above_it_on_the_structures_mesh": [["C to 1 Si; O to 1 Si; C to 1 Ni; Si to 1 Si", 0.0], ["C to 1 Si; O to 1 Si; C to 1 Ni (×2); Si to 1 Ni; Cl to 1 Si", 0.01], ["C to 1 Si; O to 1 Si; C to 1 Ni; Si to 1 Si; Cl to 1 Ni", 0.03], ["C to 1 Si; O to 1 Si; C to 1 Ni; Si to 1 Ni", 0.06]], "structure_Å": "C1 0.00 0.00 2.89; H2 0.24 -1.05 2.67; H3 -1.08 0.07 3.12; H4 0.57 0.31 3.78; C5 0.37 0.89 1.70; O6 1.78 0.78 1.50; C7 -0.04 2.32 1.97; H8 -1.13 2.44 2.08; C9 0.69 3.33 2.59; C10 0.05 4.53 3.23; H11 0.10 4.40 4.33; H12 0.60 5.45 2.98; H13 -1.00 4.64 2.92; O14 1.99 3.15 2.98; Si15 3.33 3.62 2.12; Cl16 4.17 5.28 3.04; Cl17 4.75 2.09 2.44; Si(s) -0.76 0.34 0.09; Si(s) 2.48 0.38 0.03; Ni(s) 0.23 3.72 0.19; Si(s) 2.51 3.99 -0.02"}, "run_times": ["a search for a fragment's poses with the learned potential PET-MAD (137 atoms): 1,405 s on 16 vCPUs (AMD EPYC).", "relaxations with a learned potential, and not DFT (137 atoms): 40 s on one shared H100.", "rev-vdW-DF2 relaxation of a slab, 5 runs (120 to 137 atoms): 128 to 353 s each on 16 vCPUs (AMD EPYC, Intel Xeon).", "rev-vdW-DF2 single point on a slab, with a search for lower electronic states, 4 runs (120 to 137 atoms): 95 to 872 s each on 16 vCPUs (AMD EPYC, Intel Xeon).", "r²SCAN+rVV10 single point on a slab, with a search for lower electronic states, 2 runs (120 to 137 atoms): 472 to 561 s each on 16 vCPUs (Intel Xeon).", "optB88-vdW single point on a slab, with a search for lower electronic states, 2 runs (120 to 137 atoms): 124 to 214 s each on 16 vCPUs (AMD EPYC, Intel Xeon).", "RPBE single point on a slab, with a search for lower electronic states, 2 runs (120 to 137 atoms): 103 to 119 s each on 16 vCPUs (AMD EPYC, Intel Xeon).", "rev-vdW-DF2 force constants of an adsorbate by finite differences in the DFT code, 3 runs (137 atoms): 1,132 to 1,828 s each on 16 vCPUs (AMD EPYC, Intel Xeon)."]}